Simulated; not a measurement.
{"formula": "Cu3POSe3", "space_group": "Cm", "property": "second-order optical susceptibility", "method": {"name": "r²SCAN perturbation theory to third order, for the electrons at low frequency with the ions held", "program": "The DFT code, with our own scripts for the figures over directions", "known_error": "In our tests on CdTe, ZnGeP₂, GaAs and ZnO, whose gaps in r²SCAN are under 1.5 eV, the largest entries were 1.2, 1.2, 1.35 and 3.2 times those measured with infrared light (ZnO's by Zu et al., arXiv:2304.14532), and a smaller entry was far rougher."}, "notes": ["The response has local fields but no excitons, and keeps r²SCAN's own gap, which is about 0.5 eV on its k-mesh, though a mesh can miss the band edges.", "d is half of χ⁽²⁾, in Voigt's notation with x along a, y along b and z normal to both. Symmetry, and Kleinman's at low frequency, gives the entries that aren't listed, and all change sign in the inverted crystal.", "A powder's d is Kurtz and Perry's root mean square over orientations, which ignores phase matching. The largest d is a size, without its sign.", "Copper's filled 3d levels lie too high in r²SCAN, which often makes the gap far too narrow, so the electrons' response may be several times too large.", "A direction in square brackets is a lattice vector's.", "The remaining notes are on the crystal's structure and ground state.", "r²SCAN binds monovalent Cu in oxides too weakly against divalent Cu and the metal, by about 0.1 eV for each Cu atom in our test against measurement. So it makes Cu₂O unstable against CuO and Cu, though the real one is stable.", "r²SCAN puts Cu's and Ag's filled d levels too high, so such a compound's gap is typically 0.6 to 1.1 eV too narrow, and can close."], "structure": {"cell": {"a": 8.215, "b": 7.454, "c": 6.353, "beta": 129.07}, "sites": [["Cu", "2a", 0, 0, 0], ["Cu", "4b", 0.1694, 0.282, 0.5932], ["P", "2a", 0.6441, 0, 0.1264], ["O", "2a", 0.5835, 0, 0.31], ["Se", "2a", 0.9981, 0, 0.364], ["Se", "4b", 0.0346, 0.264, 0.8372]], "relaxed_in": "r²SCAN", "starting_structure": "a calculated one from the Open Quantum Materials Database"}, "values": {"powder_d_pm_per_V": 75.4, "largest_d_with_pump_and_harmonic_polarised_alike_pm_per_V": 148, "light_polarised_for_that_d": "along [101]", "d_pm_per_V": {"d13": 94.5, "d11": 57.3, "d32": 29.3, "d33": 19.0, "d31": 18.5, "d12": -4.14}, "refractive_indices_for_light_polarised": {"at θ = 66° from z and φ = 180° from x": 2.796, "at θ = 24° from z and φ = 0° from x": 2.927, "along b": 3.259}, "miller_ratio_pm_per_V": 0.147}, "ground_state": {"method": "r²SCAN", "program": "dft", "energy_above_hull_meV_per_atom": 122, "magnetic_order": "none"}, "notes_on_the_results": {"notes": ["Miller's ratio is the powder's d over the cube of the mean linear susceptibility. The run bounds its own numerical error at 1.56 pm/V in an entry of d."]}, "run_times": {"this_property": ["r²SCAN DFPT Raman tensors and χ⁽²⁾ with their ground state (8 atoms, 4×4×4 k-mesh, 448-point k-mesh for the density and further k-points of its own for the field's response): 4.7 min on 16 vCPUs (AMD EPYC)."]}}